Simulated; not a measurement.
{"formula": "U2Os3Si5", "space_group": "C2/c", "property": "electric field gradients and quadrupole couplings", "method": {"name": "r²SCAN", "program": "dft", "known_error": "These runs use the DFT code's usual PAW data, as the ground state did."}, "notes": ["The gradients are for atoms at rest. Vzz is the tensor's principal value of largest size. A coupling is the size of eQVzz/h, for the isotope's tabulated quadrupole moment Q (Stone, IAEA, INDC(NDS)-0833, 2021). A site's number counts its element's sites in the structure's order.", "Spin–orbit coupling is left out, which can move the gradients at and beside U and Os. In our tests it moved some heavy elements' by next to nothing, and Bi's in Bi₂Se₃ by over half.", "The gradients are those of the magnetic state, whose order, uneven filling of the orbitals or slight distortion can give a site a gradient or an asymmetry that the structure's symmetry forbids. Where it makes a site's atoms differ, the largest is given. An NQR line leaves out the hyperfine field of that order, which would split it.", "The remaining notes are on the crystal's structure and ground state.", "A partly filled 5f shell has several states in r²SCAN, and a calculation can end in one that is up to 0.1 eV per atom above the lowest, with another gap and another ranking of the magnetic orders. In our tests, r²SCAN's volumes for metals with moments on uranium ran from 4% too small to 7% too large.", "DFT can miss strong correlation in the 5f bands of uranium, so the real states at the Fermi level may be quite different.", "r²SCAN can give a metal moments that are too large, or that the real one lacks, and can choose the wrong order."], "caution": "Some of these results are doubtful; see the notes after them.", "values": {"sites": {"U": {"Vzz_1e21_V_per_m2": null}, "Os1": {"Vzz_1e21_V_per_m2": -7.54, "asymmetry": 0.72, "Vzz_axis": "at 37° to its shortest bond (to Si)", "isotope": "189Os", "quadrupole_coupling_size_MHz": 157, "highest_NQR_line_MHz": 84.9}, "Os2": {"Vzz_1e21_V_per_m2": 8.62, "asymmetry": 0.59, "Vzz_axis": "at 63° to its shortest bond (to Si)", "isotope": "189Os", "quadrupole_coupling_size_MHz": 179, "highest_NQR_line_MHz": 94.7}, "Si1": {"Vzz_1e21_V_per_m2": -2.35, "asymmetry": 0.66}, "Si2": {"Vzz_1e21_V_per_m2": -2.41, "asymmetry": 0.57}, "Si3": {"Vzz_1e21_V_per_m2": 6.31, "asymmetry": 0.64}, "Si4": {"Vzz_1e21_V_per_m2": -4.53, "asymmetry": 0.29}}}, "structure": {"cell": {"a": 11.176, "b": 11.763, "c": 5.821, "beta": 119.66}, "sites": [["U", "8f", 0.233, 0.1358, 0.2383], ["Os", "4e", 0, 0.5016, 0.25], ["Os", "8f", 0.101, 0.1437, 0.6388], ["Si", "4e", 0, 0.0154, 0.25], ["Si", "4e", 0, 0.2736, 0.25], ["Si", "4e", 0, 0.7058, 0.25], ["Si", "8f", 0.1618, 0.4004, 0.1664]], "relaxed_in": "r²SCAN", "starting_structure": "a calculated one from the Materials Project"}, "ground_state": {"method": "r²SCAN", "program": "dft", "energy_above_hull_meV_per_atom": 0, "magnetic_order": "antiferromagnetic"}, "notes_on_the_results": {"notes": ["In 10²¹ V/m², Vzz comes out as −6.87 (asymmetry 0.50) at U. That isn't given as a value, since the f shell may be partly filled, and this calculation can't be relied on for which of its orbitals are filled.", "By Löwdin's projections in the DFT code, Os1's d orbitals hold 7.20 electrons, and dxy + dx²−y² − (dxz + dyz)/2 − dz² is −0.01, with z along the axis of Vzz; Os2's d orbitals hold 7.16 electrons, and dxy + dx²−y² − (dxz + dyz)/2 − dz² is +0.05, with z along the axis of Vzz. These counts move charge from anions to cations, so they compare only between sites with like neighbours, and to about 0.03 electron. A positive imbalance makes Vzz more positive, but uneven p orbitals, which aren't counted, often outweigh it.", "At Si1, Si2, Si3 and Si4, a coarser mesh of k-points may change the gradient by up to a quarter, or by 0.04 × 10²¹ V/m² where it is small.", "We haven't compared a gradient at Os1 and Os2 with measurement, so the known error doesn't cover it.", "The remaining notes are on the crystal's structure and ground state.", "The ground state's moments on uranium are the spins alone, without the orbital moments that spin–orbit coupling brings. The real moments on uranium, and their order, may be quite different, and in many such metals they vanish."]}, "run_times": {"this_property": ["r²SCAN single point with electric field gradients, with its SCF unconverged (20 atoms, 576 k-points, spin-polarised): 26 min on 16 vCPUs (Intel Xeon).", "r²SCAN single point with electric field gradients, with its SCF unconverged (20 atoms, 576 k-points, spin-polarised): 12 min on 60 vCPUs (Intel Xeon).", "r²SCAN search for the lowest filling of the orbitals with electric field gradients (20 atoms, 576 k-points, spin-polarised): 39 min on 16 vCPUs (Intel Xeon).", "r²SCAN single point with electric field gradients on a coarser k-mesh as a check (20 atoms, 288 k-points, spin-polarised): 12 min on 16 vCPUs (Intel Xeon).", "r²SCAN single point (20 atoms, 288 k-points, spin-polarised): 12 min on 32 vCPUs (AMD EPYC).", "Together these used 39 vCPU-hours."]}}